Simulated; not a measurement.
{"formula": "Cs2CaZn2O4", "space_group": "C2/m", "property": "band gap", "method": {"name": "HSE06, without phonons or spin–orbit coupling, but for the values that name the coupling", "program": "dft", "known_error": "In our tests on 31 oxides and halides of Zn, Cd, Ga, In, Ge, Sn or Sb, HSE06's gap was nearly always narrower than the measured one, by 0.55 eV on average."}, "structure": {"cell": {"a": 13.616, "b": 3.559, "c": 6.827, "beta": 107.58}, "sites": [["Cs", "4i", 0.1309, 0, 0.53], ["Ca", "2a", 0, 0, 0], ["Zn", "4i", 0.3292, 0, 0.027], ["O", "4i", 0.2001, 0, 0.1232], ["O", "4i", 0.468, 0, 0.2029]], "relaxed_in": "r²SCAN", "starting_structure": "a calculated one from the Alexandria database"}, "values": {"band_gap_eV": 3.79, "gap_type": "direct", "valence_top_at": "Γ", "conduction_bottom_at": "Γ", "least_direct_gap_eV": 3.79, "band_gap_with_spin_orbit_eV": 3.78}, "ground_state": {"method": "r²SCAN", "program": "dft", "energy_above_hull_meV_per_atom": 32, "band_gap_eV": 2.78, "magnetic_order": "none"}, "notes_on_the_results": {"notes": ["The gap with spin–orbit coupling is HSE06's, less the 0.01 eV that the coupling takes from the gap in r²SCAN on this structure."]}, "run_times": {"this_property": ["HSE06 single point with band energies (9 atoms, 80 k-points, bands at 3 k-points): 16 s on 16 vCPUs (Intel Xeon).", "r²SCAN+SOC single point with band energies (9 atoms, 60 k-points, with a search for the band edges over many further k-points): 11 s on 16 vCPUs (Intel Xeon).", "Together these used 7.2 vCPU-minutes.", "Of these, the runs added for a study of the band edges with spin–orbit coupling (methods run: r²SCAN+SOC) used 2.9 vCPU-minutes.", "A calculation may also rest on runs that weren't added for it."]}}